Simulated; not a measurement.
{"formula": "Ca2Zn4Ge3Si", "space_group": "P-4m2", "property": "relaxed structure and formation energy", "method": {"name": "r²SCAN", "program": "dft", "known_error": "On alloys and other crystals with few anions or none in our tests, it missed measured formation enthalpies by 0.05 eV per atom and volumes by 1.5% on average. Its competing phases and elements may have used any of our builds. Put on one zero, their energies agreed within 0.13 meV per atom in nine of ten, but about one magnetic run in fifty ended in another state."}, "notes": ["A learned potential took the relaxation's first steps, and DFT finished it. No distortion of lower symmetry was looked for, except any that an order of spins or orbitals brings, so the crystal may be unstable against one.", "The hull is built from a list of measured and predicted phases of these elements, in the same method. Most of those were relaxed by a learned potential and then loosely by DFT, which in a few left the potential's cell as it was.", "The states at the Fermi level are averaged over about 0.1 eV.", "A label such as Zn1 counts that element's sites, in the structure's order.", "Our list of phases has no other structure of this formula, so none was compared."], "structure": {"cell": {"a": 4.213, "c": 10.577}, "sites": [["Ca", "2g", 0, 0.5, 0.2503], ["Zn", "1a", 0, 0, 0], ["Zn", "1b", 0.5, 0.5, 0], ["Zn", "2g", 0, 0.5, 0.6335], ["Ge", "1c", 0.5, 0.5, 0.5], ["Ge", "2g", 0, 0.5, 0.8621], ["Si", "1d", 0, 0, 0.5]], "relaxed_in": "r²SCAN", "before_relaxation": {"source": "a calculated one from the Alexandria database", "space_group": "P-4m2", "cell": {"a": 4.256, "c": 10.711}, "sites": [["Ca", "2g", 0, 0.5, 0.2525], ["Zn", "1a", 0, 0, 0], ["Zn", "1b", 0.5, 0.5, 0], ["Zn", "2g", 0, 0.5, 0.6329], ["Ge", "1c", 0.5, 0.5, 0.5], ["Ge", "2g", 0, 0.5, 0.862], ["Si", "1d", 0, 0, 0.5]]}}, "values": {"formation_energy_eV_per_atom": -0.352, "energy_above_hull_meV_per_atom": 40, "cohesive_energy_eV_per_atom": 2.99, "band_gap_eV": 0.0, "states_at_fermi_level_per_eV_per_atom": 0.19, "unenhanced_sommerfeld_coefficient_mJ_per_K2_per_mol_of_atoms": 0.44, "density_g_per_cm3": 5.2, "volume_Å3_per_atom": 18.78, "magnetic_order": "none", "dimensions_of_bonding": 3, "is_polar": false, "nearest_neighbours_Å": {"Zn–Ge": 2.42, "Zn–Si": 2.54, "Ca–Ge": 3.21}, "neighbours": {"Ca": "6 Ge (4 at 3.21 and 2 at 3.38 Å), 8 Zn (4 at 3.22 and 4 at 3.38 Å) and 2 Si at 3.38 Å", "Zn1 and Zn2": "4 Ge at 2.56 Å, 4 Zn at 2.98 Å and 4 Ca at 3.38 Å", "Zn3": "3 Ge (1 at 2.42 and 2 at 2.54 Å), 2 Si at 2.54 Å and 4 Ca at 3.22 Å", "Ge1": "4 Zn at 2.54 Å, 4 Si at 2.98 Å and 4 Ca at 3.38 Å [distorted cuboctahedron]", "Ge2": "5 Zn (1 at 2.42 and 4 at 2.56 Å) and 4 Ca at 3.21 Å", "Si": "4 Zn at 2.54 Å, 4 Ge at 2.98 Å and 4 Ca at 3.38 Å [distorted cuboctahedron]"}, "lowest_mixture_of_other_formulas": [{"formula": "Ca2Zn6Ge3", "space_group": "P-62m", "share_of_atoms": 0.55, "formation_energy_eV_per_atom": -0.373, "structure_is_from": "OQMD"}, {"formula": "CaZnGe", "space_group": "P6_3/mmc", "share_of_atoms": 0.3, "formation_energy_eV_per_atom": -0.624, "structure_is_from": "the Materials Project"}, {"formula": "Si", "share_of_atoms": 0.1}, {"formula": "Ge", "share_of_atoms": 0.05}], "energy_above_that_mixture_meV_per_atom": 40}, "notes_on_the_results": {"notes": ["The formation energy is relative to fcc Ca, hcp Zn, diamond Ge and diamond Si.", "No lower state came from starting with parallel spins.", "Its electrons could fill whole bands, but these overlap the next by at least 0.79 eV."]}, "run_times": {"relaxation_and_ground_state": ["The learned potential PET-MAD, first guess at the structure, which DFT may not use (10 atoms): 11 s on 4 vCPUs (Intel Xeon).", "r²SCAN single point, 5 runs (10 atoms): from 10 s (196 k-points, light settings) to 26 s (486 k-points) on 4 vCPUs (AMD EPYC), summing to 90 s.", "r²SCAN relaxation (10 atoms, 196 k-points, 5 steps): 29 s on 4 vCPUs (AMD EPYC).", "r²SCAN relaxation (10 atoms, 486 k-points, 4 steps): 12 s on 16 vCPUs (AMD EPYC).", "r²SCAN single point with band energies (10 atoms, 256 k-points, bands at 126 k-points): 15 s on 16 vCPUs (AMD EPYC).", "Together these used 16 vCPU-minutes."]}}